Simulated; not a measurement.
{"formula": "Nd2O2(CO3)", "space_group": "Cmcm", "property": "band gap", "method": {"name": "HSE06, without phonons or spin–orbit coupling", "program": "our DFT code", "known_error": "In our tests on crystals other than halides to which it gave 4 to 6 eV, HSE06 missed 14 measured band gaps by 0.4 eV on average, nearly always too narrow, and 28 edges of absorption by as much, either way."}, "notes": ["HSE06's band edges were sought on its k-mesh, at points where the ground state's bands lie at or near their edges, and where its own levels pointed to a narrower gap. So a place that symmetry doesn't fix is usually taken from those bands, and is only rough.", "Real 4f levels can lie within the gap, and absorb light below it.", "Coordinates of k are in the reciprocal axes of the conventional cell.", "The remaining notes are on the crystal's structure and ground state.", "Nd is calculated as trivalent, with its 4f electrons held in the core, so their moment and levels are left out. Its PAW file is pslibrary's, regenerated with an added f projector that was set by agreement with VASP."], "structure": {"cell": {"a": 3.928, "b": 7.062, "c": 15.689}, "sites": [["Nd", "8f", 0, 0.1646, 0.095], ["C", "4c", 0, 0.428, 0.25], ["O", "4c", 0, 0.2479, 0.25], ["O", "8f", 0, 0.1644, 0.5579], ["O", "8f", 0, 0.4854, 0.6776]], "relaxed_in": "r²SCAN", "starting_structure": "a calculated one from the Materials Project"}, "values": {"band_gap_eV": 5.54, "gap_type": "direct", "valence_top_at": "near k = (0.31, 1, 0)", "conduction_bottom_at": "near k = (0.31, 1, 0)", "least_direct_gap_eV": 5.54}, "ground_state": {"method": "r²SCAN", "program": "our DFT code", "energy_above_hull_meV_per_atom": 0, "band_gap_eV": 4.42, "magnetic_order_without_4f_moments": "none"}, "run_times": {"this_property": ["Our DFT code, HSE06 single point with band energies (16 atoms, 30 k-points, bands at 6 k-points): 97 s on 16 vCPUs (AMD EPYC)."]}}